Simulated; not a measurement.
{"formula": "MnGa3", "space_group": "Pnma", "property": "electric field gradients and quadrupole couplings", "method": {"name": "r²SCAN", "program": "dft", "known_error": "In our tests on 74 crystals, none a known magnet or with a U, 83 quadrupole couplings lay typically 10% from the measured ones, but small ones can be far off, and in four salts with nearly degenerate d orbitals Fe's Mössbauer splittings were mostly 1.6 to 3 times too large."}, "notes": ["The gradients are for atoms at rest. Vzz is the tensor's principal value of largest size. A coupling is the size of eQVzz/h, for the isotope's tabulated quadrupole moment Q (Stone, IAEA, INDC(NDS)-0833, 2021). A site's number counts its element's sites in the structure's order.", "The gradients are those of the magnetic state, whose order, uneven filling of the orbitals or slight distortion can give a site a gradient or an asymmetry that the structure's symmetry forbids. Where it makes a site's atoms differ, the largest is given. An NQR line leaves out the hyperfine field of that order, which would split it.", "The remaining notes are on the crystal's structure and ground state.", "r²SCAN can give a metal moments that are too large, or that the real one lacks, and can choose the wrong order."], "caution": "Some of these results are doubtful; see the notes after them.", "structure": {"cell": {"a": 6.174, "b": 8.116, "c": 5.061}, "sites": [["Mn", "4c", 0.1548, 0.25, 0.1266], ["Ga", "4c", 0.5236, 0.25, 0.8752], ["Ga", "8d", 0.1852, 0.5292, 0.8964]], "relaxed_in": "r²SCAN", "starting_structure": "a guess, made by putting other elements into a known structure and scaling its cell"}, "values": {"sites": {"Mn": {"Vzz_1e21_V_per_m2": 3.0, "asymmetry": 0.12, "isotope": "55Mn", "quadrupole_coupling_size_MHz": 23.9, "highest_NQR_line_MHz": 7.16}, "Ga1": {"Vzz_1e21_V_per_m2": -7.67, "asymmetry": 0.78, "Vzz_axis": "towards a neighbouring Mn", "isotope": "69Ga", "quadrupole_coupling_size_MHz": 31.7, "highest_NQR_line_MHz": 17.4}, "Ga2": {"Vzz_1e21_V_per_m2": -10.1, "asymmetry": 0.33, "Vzz_axis": "towards a neighbouring Mn", "isotope": "69Ga", "quadrupole_coupling_size_MHz": 41.8, "highest_NQR_line_MHz": 21.3}}}, "ground_state": {"method": "r²SCAN", "program": "dft", "energy_above_hull_meV_per_atom": 77, "magnetic_order": "antiferromagnetic"}, "notes_on_the_results": {"notes": ["By Löwdin's projections, Ga1's p orbital along the axis of Vzz holds 0.79 electrons, and the two across it 0.59 each on average; Ga2's p orbital along the axis of Vzz holds 0.86 electrons, and the two across it 0.65 each on average. These counts move charge from anions to cations, so they compare only between sites with like neighbours, and to about 0.03 electron. In our tests such counts followed large changes of a gradient, but not always those of about 10%.", "At Mn, a coarser mesh of k-points may change the gradient by up to a quarter, or by 0.04 × 10²¹ V/m² where it is small.", "The remaining notes are on the crystal's structure and ground state.", "Another structure of this formula, one built by analogy with a form of FeGa₃, in space group P4_2/mnm, lies 11 meV per atom below the crystal."]}, "run_times": {"this_property": ["r²SCAN single point with electric field gradients, 2 runs (16 atoms, spin-polarised): 68 s (336 k-points) and 2.2 min (756 k-points) on 16 vCPUs (AMD EPYC).", "r²SCAN single point (16 atoms, 336 k-points, spin-polarised): 75 s on 16 vCPUs (AMD EPYC).", "Together these used 73 vCPU-minutes."]}}